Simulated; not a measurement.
{"formula": "K2GeTe4", "space_group": "P2_1/c", "property": "band gap", "method": {"name": "HSE06, without phonons or spin–orbit coupling, but for the values that name the coupling", "program": "dft", "known_error": "In our tests on 150 semiconductors to which it gave 1 to 4 eV, HSE06 missed the measured gap by 0.3 eV on average, and was up to about 1 eV too narrow in ionic ones."}, "notes": ["HSE06's band edges were sought on its k-mesh, at points where the ground state's bands lie at or near their edges, and where its own levels pointed to a narrower gap. So a place that symmetry doesn't fix is usually taken from those bands, and is only rough.", "The change that spin–orbit coupling makes to the gap is from HSE06 made self-consistent with it.", "In our tests on 16 gaps under 4 eV, HSE06 with the coupling was 0.2 eV narrower than measured on average, and it can be 1 eV narrower in an ionic crystal.", "Coordinates of k are in the reciprocal axes of the conventional cell."], "caution": "The crystal's structure or ground state is in some doubt; see the notes after the results.", "values": {"band_gap_eV": 1.71, "gap_type": "indirect", "valence_top_at": "near k = (0.2, 0.25, 0.11)", "conduction_bottom_at": "near k = (0.23, 0, 0.43)", "least_direct_gap_eV": 1.84, "least_direct_gap_at": "near k = (0.23, 0, 0.43)", "band_gap_with_spin_orbit_eV": 1.65, "least_direct_gap_with_spin_orbit_eV": 1.73}, "structure": {"cell": {"a": 12.653, "b": 8.472, "c": 9.876, "beta": 103.97}, "sites": [["K", "4e", 0.0456, 0.0615, 0.2102], ["K", "4e", 0.349, 0.0702, 0.6897], ["Ge", "4e", 0.2562, 0.6355, 0.5348], ["Te", "4e", 0.1145, 0.6557, 0.031], ["Te", "4e", 0.2027, 0.1452, 0.9517], ["Te", "4e", 0.3493, 0.5204, 0.7811], ["Te", "4e", 0.4314, 0.7313, 0.4546]], "relaxed_in": "r²SCAN+rVV10", "starting_structure": "a measured one from the Crystallography Open Database"}, "ground_state": {"method": "r²SCAN+rVV10", "program": "dft", "energy_above_hull_meV_per_atom": 5, "band_gap_eV": 1.27, "band_gap_with_spin_orbit_eV": 1.23, "magnetic_order": "none"}, "notes_on_the_results": {"notes": ["At their nearest, the two edges' k-points lie 0.28 Å⁻¹ apart.", "The remaining notes are on the crystal's structure and ground state.", "Learned potentials relaxed some other structures of this formula and put them higher, and DFT didn't calculate them, so one may still be lower."]}, "run_times": {"this_property": ["HSE06 single point with band energies (28 atoms, 9 k-points, bands at 10 k-points): 77 s on 32 vCPUs (AMD EPYC).", "HSE06 single point with band energies (28 atoms, 6 k-points, bands at 2 k-points): 37 s on 32 vCPUs (AMD EPYC).", "HSE06+SOC single point with band energies (28 atoms, 6 k-points, bands at 2 k-points): 4.0 min on 32 vCPUs (AMD EPYC).", "Together these used 3.1 vCPU-hours."]}}